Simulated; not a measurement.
{"formula": "K3Sc2VSe6", "space_group": "C2/m", "property": "orbital make-up of the electronic states", "method": {"name": "r²SCAN+rVV10, with Löwdin's projections of the states", "program": "our DFT code", "known_error": "In our tests on 61 crystals, our DFT code and VASP agreed within 0.05 eV on a centre and 1 point on a share nine times in ten, but another choice of orbitals often changes a share by 10 to 60% of itself, and typically moves a centre by 0.1 eV, or by 0.3 for an early metal's d and 0.7 for a metal's p."}, "notes": ["Our DFT code projects the states on free atoms' orbitals, made orthogonal by Löwdin's method, and our own script averages over energy, so counts and shares are approximate.", "A shell's centre is the mean energy of the middle 80% of its filled states, over all its element's atoms, and its marks are the means around their 10% and 90% points. Its count includes its share of the bonds, so a formally empty shell has one too.", "Energies are from the valence-band top, and states are counted down to −17 eV. A shell may have gaps between its marks, so its centre is a mean and needn't be a level. Weight in a distant band can pull a mark far out, and the centre too.", "The shares of the highest filled and the lowest empty state are means over any states that are degenerate with them. Those within 0.3 eV can differ, since a flatter band nearby can outweigh that state.", "The rest of the states lies in shells that aren't named, such as most elements' outer s, or in no orbital, as between the atoms. Most metals' empty p shells aren't projected on, so their neighbours' counts and shares take in part of that weight.", "The d shell of Sc is wide enough to take in part of the neighbours' states, so its weight in the filled states can be too high.", "These states are calculated without spin–orbit coupling, which would split Se 4p.", "The remaining notes are on the crystal's structure and ground state.", "Without a U, the gap in r²SCAN+rVV10 of a compound with moments on an open d shell can be several times too narrow.", "r²SCAN+rVV10 can choose the wrong magnetic order, or give one to a crystal that really has none."], "caution": "The crystal's structure or ground state is in some doubt; see the notes after the results.", "structure": {"cell": {"a": 6.796, "b": 11.747, "c": 7.834, "beta": 106.77}, "sites": [["K", "2a", 0, 0, 0], ["K", "4g", 0, 0.3303, 0], ["Sc", "4h", 0, 0.1659, 0.5], ["V", "2d", 0, 0.5, 0.5], ["Se", "4i", 0.242, 0, 0.6954], ["Se", "8j", 0.2262, 0.3384, 0.6938]], "relaxed_in": "r²SCAN+rVV10", "starting_structure": "a calculated one from the Alexandria database"}, "values": {"filled_shells": {"K 3p": {"electrons_per_atom": 6.0, "centre_eV": -13.76, "lower_mark_eV": -14.0, "upper_mark_eV": -13.4}, "Sc 3d": {"electrons_per_atom": 1.6, "centre_eV": null, "lower_mark_eV": null, "upper_mark_eV": -1.2}, "V 3d": {"electrons_per_atom": 3.5, "centre_eV": -1.37, "lower_mark_eV": -3.5, "upper_mark_eV": -0.1}, "Se 4p": {"electrons_per_atom": 4.9, "centre_eV": -2.14, "lower_mark_eV": -3.5, "upper_mark_eV": -0.8}}, "shares_within_0.3_eV_of_the_valence_band_top_percent": {"V 3d": 59, "Se 4p": 35, "Sc 3d": 3, "the rest": 3}, "shares_within_0.3_eV_of_the_conduction_band_bottom_percent": {"V 3d": 81, "Se 4p": 12, "Sc 3d": 4, "the rest": 3}, "shares_of_the_highest_filled_state_percent": {"V 3d": 60, "Se 4p": 36, "Sc 3d": 2, "the rest": 2}, "shares_of_the_lowest_empty_state_percent": {"V 3d": 80, "Se 4p": 11, "Sc 3d": 5, "the rest": 5}}, "ground_state": {"method": "r²SCAN+rVV10", "program": "our DFT code", "energy_above_hull_meV_per_atom": 17, "magnetic_order": "antiferromagnetic"}, "notes_on_the_results": {"notes": ["Part of Sc 3d lies far down, among the s bands, which pull its lower mark down to −8.2 eV, and can pull its centre too, which comes out at −2.35 eV, so neither is given as a value.", "The highest energy at which K 3p holds most of the states is −13.56 eV, and the next band begins 0.45 eV above that.", "The remaining notes are on the crystal's structure and ground state.", "In its magnetic order, a distortion strains the crystal by up to 0.2%, which is averaged out in the structure that is given."]}, "run_times": {"this_property": ["Our DFT code, r²SCAN+rVV10 single point with density of states (24 atoms, 60 k-points, 360-point k-mesh for the density of states, spin-polarised): 2.3 min on 16 vCPUs (AMD EPYC)."]}}